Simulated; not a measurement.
{"formula": "Y2Ir2Sn", "space_group": "C2/c", "property": "Mössbauer parameters", "of": {"nucleus": "119Sn"}, "method": {"name": "r²SCAN", "program": "dft", "known_error": "In our tests its isomer shifts missed 27 measured ones by 0.12 mm/s on average, and its splittings were typically a quarter off, and too large for tin(II)."}, "notes": ["The parameters are for atoms at rest. Velocities are for the γ ray of 23.87 keV. The splitting has the sign of eQVzz, for the excited level's tabulated quadrupole moment Q of −132 mb (Stone, IAEA, INDC(NDS)-0833, 2021).", "The isomer shift is against CaSnO₃ or SnO₂, from the density at the nucleus by a straight line that is fitted to the measured shifts of 27 sites. How well it ranks similar crystals hasn't been tested.", "Spin–orbit coupling is left out, which can move the gradients at and beside Ir and Sn. In our tests it moved some heavy elements' by next to nothing, and Bi's in Bi₂Se₃ by over half.", "Where the asymmetry is near 1, the signs and Vzz's axis say little."], "structure": {"cell": {"a": 10.059, "b": 5.515, "c": 8.021, "beta": 104.32}, "sites": [["Y", "8f", 0.1466, 0.1572, 0.1486], ["Ir", "8f", 0.1401, 0.3592, 0.4996], ["Sn", "4e", 0, 0.6586, 0.25]], "relaxed_in": "r²SCAN", "starting_structure": "a calculated one from the Alexandria database"}, "values": {"sites": {"Sn": {"isomer_shift_mm_per_s": 1.55, "quadrupole_splitting_mm_per_s": 0.65, "Vzz_1e21_V_per_m2": -7.1, "asymmetry": 0.83, "Vzz_axis": "along c"}}}, "ground_state": {"method": "r²SCAN", "program": "dft", "energy_above_hull_meV_per_atom": 0, "magnetic_order": "none"}, "notes_on_the_results": {"notes": ["By Löwdin's projections, Sn's valence shell holds 1.35 s and 3.03 p electrons, of which the p orbital along the axis of Vzz holds 1.02 electrons, and the two across it 1.01 each on average. These counts move charge from anions to cations, so they compare only between sites with like neighbours, and to about 0.03 electron. In our tests an imbalance of under 0.2 electron followed the gradient poorly. In a few test crystals an s electron was worth about +3.6 mm/s of shift, and a p electron −0.4."]}, "run_times": {"this_property": ["r²SCAN single point with electric field gradients, 2 runs (10 atoms): 21 s (1,008 k-points) and 38 s (1,920 k-points) on 16 vCPUs (AMD EPYC).", "r²SCAN single point (10 atoms, 405 k-points): 14 s on 16 vCPUs (AMD EPYC).", "Together these used 19 vCPU-minutes."]}}